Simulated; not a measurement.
{"property": "core-level binding energies and their shifts (XPS)", "surface": "bare monoclinic ZrO₂(-111)", "species": "MgCp2 (bis(cyclopentadienyl)magnesium), adsorbed whole. Its Mg is bonded to 3 O of the surface; 3 of its C are each bonded to 1 Zr of the surface. Within the adsorbate 7 Mg–C bonds opened.", "structure_from": "r²SCAN+rVV10 in our DFT code relaxed it, after a search with a learned potential. It's the lowest structure found in which the adsorbate stays whole, and its reactions, which may lead lower, weren't searched for. In that functional it lies at -2.50 eV from the clean slab and the free adsorbate.", "series": ["Core levels after adsorption of the compounds MCp2 on bare monoclinic ZrO₂(-111), changing the central atom M", "Core levels after adsorption of MgCp2 on bare oxides, changing the oxide", "Core levels after adsorption of MgCp2 on monoclinic ZrO₂(-111), changing how the surface is ended"], "slab": "The slab was cut from the bulk crystal, with 3 trilayers, of which the lowest is held. Its back is bare and relaxed. Here its cell has 72 O, 36 Zr, Mg, 10 C and 10 H in all, on 1.33 nm², which makes 0.75 of the added species per nm².", "definition": "A binding energy is the energy that takes one electron out of that atom's core shell, with the other electrons relaxed and the nuclei held, as in the main line of an X-ray photoelectron spectrum (XPS). It counts from the clean face's vacuum level, with the substrate's own lines held where they are on the clean face, as spectra are aligned in practice. A measured spectrum counts from the sample's Fermi level, and so lies several eV lower, so it's the distances between the lines here, the substrate's included, that compare with one. A shift is this line less the other, so that a positive one is a higher binding energy. Its initial-state part is the change in the depth of the shell's Kohn–Sham level without a hole, and its final-state part is the rest, which is negative where the hole is better screened. Satellites, multiplets and vibrations are left out.", "method": "Plane-wave PAW DFT in VASP 6.6.1, in r²SCAN, HSE06 and PBEsol, all on that one structure, with a cutoff of 450 eV, real-space projectors, Gaussian smearing of 0.05 eV, the Γ point, and the Coulomb kernel cut off across the vacuum. The PAW files are O, Zr_sv, Mg_GW, C and H. Each energy is the difference of two self-consistent total energies, with and without the hole (ΔSCF). The hole is spherical and has no spin, and the rest of the core is frozen. The runs have no spin. The electron leaves the slab. Our own classical correction turns the thin slab, with a hole in every cell, into a thick solid with one hole. It treats the hole as a charge in a layered dielectric (after Komsa and Pasquarello, Phys. Rev. Lett. 110, 095505, 2013), whose permittivity is the slab's own answer to a field in r²SCAN. With a hole the bands' fillings are held, with few or no empty bands, so VASP's warnings of too few bands and of their order are expected. The energy is minimised until a step gains under 3 meV, or for at most 16 steps (twice, if those still gain over 30), in PBEsol from the ground state's orbitals, and then in each other functional from the last one's. That aims at the state which grows out of the ground state, though where the hole pulls an empty level down, electrons can drift into it. Charges are Bader's, from critic2, and count the hole's own. They're only a rough guide to a shift, since a hole makes its atom's basin swell, and the border between two atoms of one element moves easily. So a species' gain of Bader electrons overstates what the hole draws from the slab, most of all where its atom is bonded to the surface. A bond here is a distance within about 0.4 Å of the sum of two covalent radii.", "scale": "The calculation gives only differences, so each functional is made to match one measured line of each element, which no shift depends on: Mg 2p3/2 at 49.5 eV from the Fermi level in magnesium (as given by the X-Ray Data Booklet), with HSE06 made to match r²SCAN on MgCp2 gas instead; C 1s at 290.84 eV in CH4 gas (as given by Wang and Chong, 2025); O 1s at 539.9 eV in H2O gas (as given by Ozaki et al., 2016); Zr 3d5/2 at 178.8 eV from the Fermi level in zirconium (as given by the X-Ray Data Booklet), with HSE06 made to match r²SCAN on ZrCl4 gas instead. ", "known_errors": "Our lab check was on OH, water and small molecules on oxides, half of them on TiO₂. r²SCAN missed 14 measured shifts between two lines of one element in one sample by 0.30 eV on average, or 11% of their mean size (HSE06 by 0.31 eV and PBEsol by 0.29 eV), and by 1.1 at most, and had the right sign in 14 of the 14 of 0.2 eV or more. It missed 4 distances between lines of unlike elements by 0.34 eV on average, or 0.16% (HSE06 by 0.26 eV and PBEsol by 0.53 eV), and by 0.5 at most. That met our own marks. It had no case like this one, with such a species on this sort of substrate, so these values' errors may be larger. A transition metal's own line in a compound is less sure: r²SCAN missed 6 measured shifts of Ti, Cr, Fe and Co between gases by 0.45 eV on average, or 18% (HSE06 by 0.30 eV). The scale of Mg and Zr is set in a metallic crystal, and carries over to other materials less well. On such scales r²SCAN's binding energies of gases were off from measurements by -0.1 to +0.1 eV for Sn, -1.2 to -0.3 eV for Ti, -1.1 to -0.3 eV for Cr, +0.3 to +0.4 eV for Fe and +0.2 to +0.9 eV for Co (at most 0.3%), and no other element was tested. A distance between such a line and another element's has that error too, and shifts between like compounds should be surer. On the molecules by which we chose the PAW files, r²SCAN's shifts differed on average from those of all-electron PySCF, whose whole core relaxes, by 0.29 eV for Mg (12%; 4 molecules; 0.07 eV in the final-state part alone), 0.05 eV for C (1%; 10 molecules; 0.03 eV in the final-state part alone), 0.03 eV for O (2%; 8 molecules; 0.05 eV in the final-state part alone) and 0.05 eV for Zr (2%; 4 molecules; 0.05 eV in the final-state part alone). In tests on a few insulators and semiconductors, a line moved by 0.03 eV on average and 0.16 at most with the holes twice as far apart, at the same coverage (21 holes, in PBEsol); by 0.03 eV on average and 0.10 at most with a thicker slab (9 holes, in PBEsol); by 0.01 eV on average and 0.08 at most with a finer k-mesh (15 holes, in PBEsol); by 0.03 eV on average and 0.13 at most with a cutoff of 600 eV and exact projectors (9 holes, in r²SCAN). Between our thin slabs of one compound, the distance of the substrate's own lines from each other varies by up to about 0.4 eV (0.7 in SrTiO₃). No shift of a surface species from a free molecule was checked against measurements, and such a one also has the error of the face's vacuum level. The lines are for this coverage, and include the field of the species in the other cells. In three PBEsol tests outside metals, a quarter of the coverage moved a line by 0.14 to 0.37 eV, or 14 to 27% of the species' change to the vacuum level. A line also depends on its structure: bonds 0.02 Å shorter moved one molecule's Hf 4f by 0.22 eV.", "doubts_on_the_structure": ["It counts as whole, but has 7 Mg–C bonds stretched by over 18%, and so has gone part of the way to a reaction."], "substrate": {"about": "Its own lines are of a hole on one atom near the clean slab's middle, which is only 4 Å under its outermost atoms, moved by their initial-state shifts to the mean of that element's atoms there.", "binding_energy_eV": {"Zr 3d5/2": {"r²SCAN": 186.73, "HSE06": 186.76, "PBEsol": 186.43}, "O 1s": {"r²SCAN": 535.15, "HSE06": 535.18, "PBEsol": 535.34}}, "standard_deviation_of_those_atoms'_levels_in_r²SCAN_eV": {"Zr": 0.09, "O": 0.29}, "electronic_permittivity_in_the_slab's_middle_in_r²SCAN": 4.9, "change_of_the_vacuum_level_from_the_clean_face's_in_r²SCAN_eV": -0.11}, "lines": [{"line": "Mg 2p3/2", "atom": "Mg1", "which_is": "Mg in MgCp2, bonded to 3 C, and to 3 O of the surface", "atoms_like_it_with_itself": 1, "bond_lengths_ang": {"C": [2.35, 2.41, 2.43], "surface O": [1.92, 2.12, 2.13]}, "height_over_the_clean_face's_outermost_heavy_atom_ang": 0.8, "binding_energy_eV": {"r²SCAN": 55.22, "HSE06": 55.31, "PBEsol": 55.03}, "shifts": [{"from": "free MgCp2's Mg bonded to 10 C", "eV": {"r²SCAN": -1.44, "HSE06": -1.35, "PBEsol": -1.47}, "initial-state_part_in_r²SCAN_eV": -0.06, "final-state_part_in_r²SCAN_eV": -1.38}], "in_r²SCAN": {"bader_charge_without_and_with_the_hole_e": [1.65, 2.11], "species'_gain_of_bader_electrons_with_the_hole": 0.25, "correction_for_the_hole's_images_already_included_eV": 2.42}}, {"line": "C 1s", "atom": "C2", "which_is": "C in MgCp2, bonded to H and 2 C, and to Zr of the surface", "atoms_like_it_with_itself": 3, "bond_lengths_ang": {"H": [1.08], "C": [1.41, 1.42], "surface Zr": [2.74]}, "height_over_the_clean_face's_outermost_heavy_atom_ang": 1.5, "binding_energy_eV": {"r²SCAN": 288.95, "HSE06": 289.0, "PBEsol": 289.06}, "shifts": [{"from": "free MgCp2's C bonded to H, 2 C and Mg", "eV": {"r²SCAN": -1.02, "HSE06": -1.01, "PBEsol": -1.02}, "initial-state_part_in_r²SCAN_eV": 0.36, "final-state_part_in_r²SCAN_eV": -1.38}], "in_r²SCAN": {"bader_charge_without_and_with_the_hole_e": [-0.23, -1.31], "species'_gain_of_bader_electrons_with_the_hole": 0.21, "range_of_the_like_atoms'_initial-state_shifts_from_this_one_eV": [-0.12, 0.12], "correction_for_the_hole's_images_already_included_eV": 2.52}}, {"line": "C 1s", "atom": "C3", "which_is": "C in MgCp2, bonded to H, 2 C and Mg", "atoms_like_it_with_itself": 3, "bond_lengths_ang": {"H": [1.08], "C": [1.4, 1.43], "Mg": [2.35]}, "height_over_the_clean_face's_outermost_heavy_atom_ang": 2.4, "binding_energy_eV": {"r²SCAN": 289.15, "HSE06": 289.21, "PBEsol": 289.25}, "shifts": [{"from": "free MgCp2's C bonded to H, 2 C and Mg", "eV": {"r²SCAN": -0.82, "HSE06": -0.8, "PBEsol": -0.83}, "initial-state_part_in_r²SCAN_eV": 0.46, "final-state_part_in_r²SCAN_eV": -1.28}], "in_r²SCAN": {"bader_charge_without_and_with_the_hole_e": [-0.26, -1.32], "species'_gain_of_bader_electrons_with_the_hole": 0.19, "range_of_the_like_atoms'_initial-state_shifts_from_this_one_eV": [-0.06, 0.0], "correction_for_the_hole's_images_already_included_eV": 2.6}}, {"line": "C 1s", "atom": "C4", "which_is": "C in MgCp2, bonded to H and 2 C", "atoms_like_it_with_itself": 4, "bond_lengths_ang": {"H": [1.08], "C": [1.4, 1.42]}, "height_over_the_clean_face's_outermost_heavy_atom_ang": 1.7, "binding_energy_eV": {"r²SCAN": 289.07, "HSE06": 289.12, "PBEsol": 289.14}, "shifts": [{"from": "free MgCp2's C bonded to H, 2 C and Mg", "eV": {"r²SCAN": -0.91, "HSE06": -0.89, "PBEsol": -0.94}, "initial-state_part_in_r²SCAN_eV": 0.51, "final-state_part_in_r²SCAN_eV": -1.42}], "in_r²SCAN": {"bader_charge_without_and_with_the_hole_e": [-0.16, -1.24], "species'_gain_of_bader_electrons_with_the_hole": 0.18, "range_of_the_like_atoms'_initial-state_shifts_from_this_one_eV": [-0.08, 0.01], "correction_for_the_hole's_images_already_included_eV": 2.55}}, {"line": "O 1s", "atom": "O5", "which_is": "surface O bonded to 3 Zr, and to Mg of the species", "atoms_like_it_with_itself": 2, "bond_lengths_ang": {"Zr": [2.15, 2.25, 2.38], "species Mg": [2.12]}, "height_over_the_clean_face's_outermost_heavy_atom_ang": -0.6, "binding_energy_eV": {"r²SCAN": 534.83, "HSE06": 534.83, "PBEsol": 535.02}, "shifts": [{"from": "the substrate's own line", "eV": {"r²SCAN": -0.32, "HSE06": -0.35, "PBEsol": -0.31}, "initial-state_part_in_r²SCAN_eV": -0.36, "final-state_part_in_r²SCAN_eV": 0.04}], "in_r²SCAN": {"bader_charge_without_and_with_the_hole_e": [-1.41, -0.86], "range_of_the_like_atoms'_initial-state_shifts_from_this_one_eV": [0.0, 0.29], "correction_for_the_hole's_images_already_included_eV": 2.3}}, {"line": "Zr 3d5/2", "atom": "Zr6", "which_is": "surface Zr bonded to 6 O, and to C of the species", "atoms_like_it_with_itself": 3, "bond_lengths_ang": {"O": [2.08, 2.11, 2.12, 2.15, 2.18, 2.27], "species C": [2.61]}, "height_over_the_clean_face's_outermost_heavy_atom_ang": -1.3, "binding_energy_eV": {"r²SCAN": 186.73, "HSE06": 186.77, "PBEsol": 186.43}, "shifts": [{"from": "the substrate's own line", "eV": {"r²SCAN": 0.0, "HSE06": 0.01, "PBEsol": 0.01}, "initial-state_part_in_r²SCAN_eV": 0.11, "final-state_part_in_r²SCAN_eV": -0.11}], "in_r²SCAN": {"bader_charge_without_and_with_the_hole_e": [2.62, 2.61], "range_of_the_like_atoms'_initial-state_shifts_from_this_one_eV": [-0.1, 0.23], "correction_for_the_hole's_images_already_included_eV": 2.29}}, {"line": "O 1s", "atom": "O7", "which_is": "surface O bonded to 2 Zr, and to Mg of the species", "atoms_like_it_with_itself": 1, "bond_lengths_ang": {"Zr": [2.06, 2.08], "species Mg": [1.92]}, "height_over_the_clean_face's_outermost_heavy_atom_ang": 0.0, "binding_energy_eV": {"r²SCAN": 534.68, "HSE06": 534.66, "PBEsol": 534.86}, "shifts": [{"from": "the substrate's own line", "eV": {"r²SCAN": -0.47, "HSE06": -0.52, "PBEsol": -0.48}, "initial-state_part_in_r²SCAN_eV": -0.71, "final-state_part_in_r²SCAN_eV": 0.24}], "in_r²SCAN": {"bader_charge_without_and_with_the_hole_e": [-1.35, -0.82], "correction_for_the_hole's_images_already_included_eV": 2.31}}], "agreement_of_the_functionals": {"shifts_whose_sign_they_agree_on": 6, "shifts_whose_sign_they_disagree_on": 0, "other_shifts_within_0.1_eV_of_zero_in_one_or_more": 1, "their_mean_span": "0.04 eV, or 6% of the shifts' mean size"}, "clean_face's_top_atoms'_binding_energies_in_r²SCAN_eV": ["O bonded to 2 Zr, 0.0 Å deep: 534.21", "Zr bonded to 6 O, 1.4 Å deep: 186.75", "O bonded to 3 Zr, 0.4 Å deep: 534.88", "Zr bonded to 7 O, 1.4 Å deep: 186.50", "O bonded to 4 Zr, 2.1 Å deep: 535.05", "O bonded to 3 Zr, 0.9 Å deep: 534.73", "O bonded to 3 Zr, 2.5 Å deep: 534.99"], "structure": {"about": "In Å, with z along the outward normal. The atoms with lines are numbered, and the rest of the species and the slab's nearest atoms follow.", "cell_ang": [[11.97, 0.0, 0.0], [-4.981, 11.115, 0.0], [0.0, 0.0, 22.0]], "atoms": ["Mg1 0.00 0.00 0.00", "C2 -3.61 1.09 0.67", "C3 0.19 -1.74 1.57", "C4 2.35 -2.02 0.89", "O5 -1.57 0.29 -1.39", "Zr6 1.93 -2.84 -2.10", "O7 0.96 1.48 -0.77", "C -3.05 2.36 0.41", "C -1.72 2.37 0.89", "C -1.49 1.12 1.53", "C -2.64 0.33 1.37", "H -3.60 3.24 0.12", "H -1.11 3.25 1.00", "H -0.64 0.89 2.16", "H -2.79 -0.68 1.72", "H -4.65 0.80 0.55", "C 1.49 -1.14 1.55", "C 0.28 -2.97 0.90", "C 1.61 -3.15 0.47", "H 3.43 -1.89 0.80", "H 1.79 -0.23 2.06", "H -0.66 -1.41 2.15", "H -0.52 -3.70 0.82", "H 2.01 -4.11 0.16", "Zr 2.05 0.64 -2.30", "O -0.06 -3.45 -2.13", "Zr -0.63 2.46 -1.69", "O 3.06 -1.25 -2.91", "O 2.35 -4.81 -2.77", "O 0.76 -1.04 -1.69", "Zr -1.26 -1.73 -2.06", "O 3.93 -3.26 -1.44", "Zr -3.64 0.86 -2.05", "O 1.55 -2.89 -4.34", "O 0.27 -5.91 -0.84", "O 0.13 -8.45 -2.02", "O -5.62 0.34 -1.79", "O 0.33 1.57 -3.28", "O -3.28 -1.14 -2.73", "O 3.25 -6.76 -1.34", "Zr 1.35 -6.78 -2.28", "O -2.45 2.39 -2.88", "O 0.71 4.03 -1.75", "O -2.45 -3.22 -1.25", "Zr -1.29 -5.10 -1.76", "Zr 5.05 -1.34 -1.72", "O 3.03 2.55 -2.78", "O 3.90 0.57 -1.29"]}, "run_times": ["the ground state of a slab in VASP, in PBEsol and then r²SCAN and then HSE06, with its answer to a field (129 atoms): 2,342 s on 16 vCPUs (Intel Xeon).", "a core hole of a slab in VASP, in PBEsol and then r²SCAN and then HSE06, 7 runs (129 atoms): 1,391 to 3,283 s each on 16 vCPUs (AMD EPYC, Intel Xeon)."]}